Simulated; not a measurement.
{"formula": "Ba3Mg4Sn4", "space_group": "Immm", "property": "Mössbauer parameters", "of": {"nucleus": "119Sn"}, "method": {"name": "r²SCAN", "program": "dft", "known_error": "In our tests its isomer shifts missed 27 measured ones by 0.12 mm/s on average, and its splittings were typically a quarter off, and too large for tin(II)."}, "notes": ["The parameters are for atoms at rest. Velocities are for the γ ray of 23.87 keV. The splitting has the sign of eQVzz, for the excited level's tabulated quadrupole moment Q of −132 mb (Stone, IAEA, INDC(NDS)-0833, 2021). A site's number counts its element's sites in the structure's order.", "The isomer shift is against CaSnO₃ or SnO₂, from the density at the nucleus by a straight line that is fitted to the measured shifts of 27 sites. How well it ranks similar crystals hasn't been tested.", "Spin–orbit coupling is left out, which can move the gradients at and beside Sn. In our tests it moved some heavy elements' by next to nothing, and Bi's in Bi₂Se₃ by over half.", "Where the asymmetry is near 1, the signs and Vzz's axis say little."], "values": {"sites": {"Sn1": {"isomer_shift_mm_per_s": 1.89, "quadrupole_splitting_mm_per_s": -1.83, "Vzz_1e21_V_per_m2": 19.4, "asymmetry": 0.94, "Vzz_axis": "along b (towards a neighbouring Sn)"}, "Sn2": {"isomer_shift_mm_per_s": 1.82, "quadrupole_splitting_mm_per_s": 0.74, "Vzz_1e21_V_per_m2": -8.74, "asymmetry": 0.31, "Vzz_axis": "along c"}}, "mean_isomer_shift_mm_per_s": 1.86}, "structure": {"cell": {"a": 5.135, "b": 7.91, "c": 16.654}, "sites": [["Ba", "2a", 0, 0, 0], ["Ba", "4j", 0.5, 0, 0.3777], ["Mg", "8l", 0, 0.3026, 0.3298], ["Sn", "4h", 0, 0.1858, 0.5], ["Sn", "4i", 0, 0, 0.2183]], "relaxed_in": "r²SCAN", "starting_structure": "a calculated one from the Alexandria database"}, "ground_state": {"method": "r²SCAN", "program": "dft", "energy_above_hull_meV_per_atom": 24, "magnetic_order": "none"}, "notes_on_the_results": {"notes": ["By Löwdin's projections, Sn1's valence shell holds 1.42 s and 3.33 p electrons, of which the p orbital along the axis of Vzz holds 0.89 electrons, and the two across it 1.22 each on average; Sn2's valence shell holds 1.57 s and 3.97 p electrons, of which the p orbital along the axis of Vzz holds 1.32 electrons, and the two across it 1.33 each on average. These counts move charge from anions to cations, so they compare only between sites with like neighbours, and to about 0.03 electron. In our tests such counts followed large changes of a gradient, but not always those of about 10%. In a few test crystals an s electron was worth about +3.6 mm/s of shift, and a p electron −0.4."]}, "run_times": {"this_property": ["r²SCAN single point with electric field gradients, 2 runs (11 atoms): 12 s (320 k-points) and 20 s (648 k-points) on 16 vCPUs (AMD EPYC).", "r²SCAN single point (11 atoms, 320 k-points): 15 s on 16 vCPUs (AMD EPYC).", "Together these used 13 vCPU-minutes."]}}